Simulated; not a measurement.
{"formula": "HgNpSnCl6", "space_group": "P312", "property": "band gap", "method": {"name": "HSE06, without phonons or spin–orbit coupling", "program": "dft", "known_error": "We have no test on such magnets, and in our tests on four magnetic dioxides of actinides HSE06 missed the measured gap by 0.3 eV on average."}, "notes": ["The least direct gap is taken within one spin.", "HSE06's band edges were sought on its k-mesh, at points where the ground state's bands lie at or near their edges, and where its own levels pointed to a narrower gap. So a place that symmetry doesn't fix is usually taken from those bands, and is only rough.", "Spin–orbit coupling, which is left out, splits a partly filled f shell, and may change this gap markedly.", "Coordinates of k are in the reciprocal axes of the conventional cell.", "The remaining notes are on the crystal's structure and ground state.", "A partly filled 5f shell has several states in r²SCAN, and a calculation can end in one that is up to 0.1 eV per atom above the lowest, with another gap and another ranking of the magnetic orders.", "The ground state's moments on neptunium are the spins alone, without the orbital moments that spin–orbit coupling brings. The real moments on neptunium, and their order, may be quite different, or they may vanish.", "r²SCAN puts the filled 5f levels of neptunium too high and the empty ones too low, so the real gap may be much wider than r²SCAN's, as it was by 1.5 to 2 eV in our tests of three dioxides.", "r²SCAN+rVV10 can choose the wrong magnetic order, or give one to a crystal that really has none."], "caution": "The crystal's structure or ground state is in some doubt; see the notes after the results.", "structure": {"cell": {"a": 7.232, "c": 7.238}, "sites": [["Hg", "1a", 0, 0, 0], ["Np", "1d", "1/3", "2/3", 0.5], ["Sn", "1f", "2/3", "1/3", 0.5], ["Cl", "6l", 0.0214, 0.3848, 0.2942]], "relaxed_in": "r²SCAN+rVV10", "starting_structure": "a calculated one from the Alexandria database"}, "values": {"band_gap_eV": 1.47, "gap_type": "indirect", "valence_top_at": "Γ", "conduction_bottom_at": "near k = (0.65, −0.31, 0.37)", "least_direct_gap_eV": 1.51, "least_direct_gap_at": "Γ", "band_gap_with_spin_orbit_eV": null}, "ground_state": {"method": "r²SCAN+rVV10", "program": "dft", "energy_above_hull_meV_per_atom": 173, "band_gap_eV": 0.71, "band_gap_with_spin_orbit_eV": 0.64, "magnetic_order": "ferromagnetic", "kind_of_order_is_decided_in_this_method": false}, "notes_on_the_results": {"notes": ["Both edges belong to the majority spin.", "HSE06 was started in more than one way, since it can stay in whichever state of an open shell it begins with.", "The run that is given began from a filling of the orbitals that a search in PBEsol+U had found, with a U on the d or f orbitals in its semilocal first stage alone.", "It ends 15 meV per atom below the state that HSE06 reaches from r²SCAN+rVV10's moments alone, on the same structure.", "HSE06 with spin–orbit coupling isn't set up here for magnets. The change that the coupling makes in r²SCAN+rVV10 would leave a gap of 1.40 eV, but what it does to this partly filled shell there needn't hold in HSE06.", "The remaining notes are on the crystal's structure and ground state.", "The crystal's relaxation moved far from the starting structure.", "The crystal's strongest bonds, judged by their lengths, formed layers before its relaxation, and now form a three-dimensional network.", "The magnetic order is undecided, since the lowest states are too close to rank with confidence. The spins lie 7.2 Å or more apart and hardly couple, so they would be paramagnetic at all but the lowest temperatures.", "The gap depends on the order: in r²SCAN+rVV10 and on the same k-points, another state, with opposed spins and no net moment, has a gap that is 0.09 eV wider."]}, "run_times": {"this_property": ["HSE06 single point with band energies, 2 runs (9 atoms, 3×3×3 k-mesh, bands at 5 k-points, spin-polarised): 3.1 min each on 16 vCPUs (Intel Xeon).", "PBEsol+U single point, 2 runs (9 atoms, 2×2×2 k-mesh, spin-polarised): 10 to 32 s each on 4 vCPUs (Intel Xeon).", "PBEsol+U search for the lowest filling of the orbitals (9 atoms, 2×2×2 k-mesh, spin-polarised, light settings): 4.0 min on 4 vCPUs (Intel Xeon).", "Together these used 2.0 vCPU-hours."]}}